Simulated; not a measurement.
{"series": "CH* → C* + H* on NiSi(111)", "what_changes": "the layer that covers the face", "about": "These values are gathered from the members' own records, and the series may have further members that aren't given here. A pair of members is compared in the methods that have both. The methods disagree on it if two put it in opposite orders, each by more than any stated margin, and it's otherwise too close to tell if one is within that margin. Signs are counted likewise. A percentage is null where the mean size is within the margin. Agreement between methods doesn't show that they're right.", "quantities": [{"quantity": "the top above the reactants, in eV", "methods_and_checks": ["Plane-wave PAW DFT. rev-vdW-DF2 made the structures and vibrations, from starts that learned potentials proposed, and r²SCAN+rVV10, optB88-vdW and RPBE are single points on those structures. optB88-vdW is close kin to rev-vdW-DF2, so their agreement shows little. RPBE has no dispersion, so it binds large fragments too weakly, to the slab and to each other. A star marks what is adsorbed. Energies are electronic, with no zero-point energy unless they say so. PET-MAD ran with D3 dispersion. A covered cell keeps its whole layer, and no barrier to getting through that is counted. Against 15 barriers of small molecules on Ru, Rh, Ir and NiAl, derived from measurements (three are those of functionals that match molecular beams, one of them RPBE), the mean absolute error was 0.41 eV (46% of the mean size) in rev-vdW-DF2, 0.50 (55%) in r²SCAN+rVV10, 0.35 (39%) in optB88-vdW and 0.16 (18%) in RPBE. On average rev-vdW-DF2 put the 7 from the gas 0.56 eV (77%) too low, the 5 splittings on the surface 0.29 eV (31%) too low and the 3 recombinations 0.28 eV (22%) too high. In rev-vdW-DF2, 29 differences between them of over 0.2 eV (0.87 on average) were 58% off, and 86% had the right sign. So rev-vdW-DF2 missed our pass mark (0.2 eV and 25%, with differences under 50% off and 85% right in sign). RPBE met it. Trends between faces are barely tested. No measured case had a halogen, a precursor or a large ligand, or was on Mo or a silicide. That check is of clean faces. Among spectators only two values were checked, water's binding among O on Ru and CO's barrier to burning among O on Rh (with 0.44 of a layer, against the measured 0.5), and the mean absolute error was 0.18 eV (20% of the mean size) in rev-vdW-DF2, 0.33 (37%) in r²SCAN+rVV10, 0.18 (21%) in optB88-vdW and 0.27 (30%) in RPBE. These are too few for a pass."], "members": [{"member": "none", "rev-vdW-DF2": 1.76, "r²SCAN+rVV10": 1.87, "optB88-vdW": 1.78, "RPBE": 1.78}, {"member": "Si*, 9 in the cell, or 7.8 a nm²", "note": "Its own record lists doubts.", "rev-vdW-DF2": 2.07, "r²SCAN+rVV10": 2.02, "optB88-vdW": 2.13, "RPBE": 2.12}], "agreement": {"margin": 0.05, "all methods but RPBE": {"on_each_member's_sign": {"agree": 2, "disagree": 0}, "on_each_pair's_order": {"agree": 1, "disagree": 0}}, "all methods": {"on_each_member's_sign": {"agree": 2, "disagree": 0}, "on_each_pair's_order": {"agree": 1, "disagree": 0}}, "r²SCAN+rVV10 against rev-vdW-DF2": {"on_each_member's_sign": {"agree": 2, "disagree": 0}, "on_each_pair's_order": {"agree": 1, "disagree": 0}, "mean_difference": 0.03, "mean_absolute_difference_as_percent_of_the_mean_size": 4.2, "mean_absolute_difference_in_changes_between_members_as_percent_of_their_mean_size": 51.6}, "optB88-vdW against rev-vdW-DF2": {"on_each_member's_sign": {"agree": 2, "disagree": 0}, "on_each_pair's_order": {"agree": 1, "disagree": 0}, "mean_difference": 0.04, "mean_absolute_difference_as_percent_of_the_mean_size": 2.1, "mean_absolute_difference_in_changes_between_members_as_percent_of_their_mean_size": 12.9}, "RPBE against rev-vdW-DF2": {"on_each_member's_sign": {"agree": 2, "disagree": 0}, "on_each_pair's_order": {"agree": 1, "disagree": 0}, "mean_difference": 0.035, "mean_absolute_difference_as_percent_of_the_mean_size": 1.8, "mean_absolute_difference_in_changes_between_members_as_percent_of_their_mean_size": 9.7}}}]}